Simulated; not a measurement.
{"formula": "LiGaGeO4", "space_group": "R-3", "property": "lattice thermal conductivity", "of": {"temperature_K": 300}, "method": {"name": "the phonons' Boltzmann equation with three-phonon, four-phonon and isotope scattering, and wave-like tunnelling between branches, on forces from r²SCAN", "program": "The DFT code, phono3py 4.13 and FourPhonon 1.3, with our own scripts for the force constants", "known_error": "In our test of r²SCAN near 300 K on 44 crystals that are bonded in three dimensions, it lay typically 13% above single crystals' measured values and 50% above polycrystals', and one in ten was off by a factor of 2."}, "notes": ["The conductivity is a mean over directions, for the perfect lattice as it is at 0 K, whether or not that survives to this temperature.", "The force constants were fitted to the forces in 48 randomly displaced supercells, with Born charges found by perturbation theory with r²SCAN.", "The strongest bonds set the cubic forces' share, which says little of a loosely held atom.", "The carriers' medians are weighted by the heat that each mode carries, and that of the free path needn't be the product of the other two. These medians follow whichever modes still carry the heat, so more scattering can raise them.", "Branches are counted from the lowest at each wavevector.", "The phonons' mesh has 135 wavevectors, and a listed mode's share of the heat is that of all its equivalent wavevectors together. The modes nearest Γ also stand for the longer waves that the mesh misses, so their shares, and those of the lowest frequencies, depend on the mesh.", "Tunnelling between branches is in the conductivity, and is left out of the shares of the heat and of the medians.", "An element's sites are numbered in the order in which the structure lists them.", "Wavevectors q are in the reciprocal axes of the conventional cell. After ≡ comes the shortest equivalent one.", "The remaining notes are on the crystal's structure and ground state.", "A real form can lie above another if it is made at high pressure or temperature. DFT can also misrank two forms, as r²SCAN puts rutile above anatase, and hcp Co above bcc.", "The gap in r²SCAN is typically 20 to 30% too narrow, by our tests."], "values": {"conductivity_W_per_m_K": 6.9, "conductivity_by_axis_W_per_m_K": {"a": 6.0, "b": 6.0, "c": 8.7}, "isotopically_pure_conductivity_W_per_m_K": 6.9, "conductivity_in_100_nm_grains_W_per_m_K": 3.9, "conductivity_by_axis_within_one_100_nm_grain_W_per_m_K": {"a": 3.4, "b": 3.4, "c": 4.9}, "frequency_below_which_heat_is_carried_in_100_nm_grains_cm-1": {"50%": 61, "90%": 184}, "percent_of_heat_by_the_lowest_three_branches_in_100_nm_grains": 65, "lattice_thermal_diffusivity_mm2_per_s": 2.9, "isochoric_heat_capacity_MJ_per_m3_K": 2.37, "heat_carriers": {"median_free_path_nm": 81, "median_speed_km_per_s": 2.8, "median_lifetime_ps": 25, "percent_of_heat_capacity_that_carries_half_the_heat": 0.63}, "frequency_below_which_heat_is_carried_cm-1": {"50%": 49, "90%": 132}, "percent_of_heat_by_frequency_cm-1": {"0 to 40": 29, "40 to 60": 34, "60 to 80": 18, "80 to 100": 5, "100 to 120": 3, "120 to 140": 3, "140 to 160": 2, "160 to 180": 1, "180 to 200": 1, "over 200": 5}, "percent_of_heat_by_branch": {"1": 26, "2": 37, "3": 17, "4": 3, "5": 1, "6": 1, "7 to 126": 15}, "modes_that_carry_the_most_heat": [{"branch": 2, "at": "q = (1/3, 0, 0)", "equivalent_wavevectors": 6, "frequency_cm-1": 27, "speed_km_per_s": 2.9, "lifetime_ps": 82, "percent_of_heat": 7.5}, {"branch": 3, "at": "q = (1/3, 0, 0)", "equivalent_wavevectors": 6, "frequency_cm-1": 49, "speed_km_per_s": 4.7, "lifetime_ps": 25, "percent_of_heat": 5.9}, {"branch": 1, "at": "q = (1/3, 0, 0)", "equivalent_wavevectors": 6, "frequency_cm-1": 23, "speed_km_per_s": 2.6, "lifetime_ps": 62, "percent_of_heat": 4.6}, {"branch": 2, "at": "q = (1/3, 0, 1/5)", "equivalent_wavevectors": 6, "frequency_cm-1": 40, "speed_km_per_s": 3.3, "lifetime_ps": 47, "percent_of_heat": 4.4}, {"branch": 2, "at": "q = (0, 1/3, 1/5)", "equivalent_wavevectors": 6, "frequency_cm-1": 40, "speed_km_per_s": 3.2, "lifetime_ps": 45, "percent_of_heat": 4.0}, {"branch": 3, "at": "q = (0, 0, 1/5)", "equivalent_wavevectors": 2, "frequency_cm-1": 45, "speed_km_per_s": 5.9, "lifetime_ps": 33, "percent_of_heat": 3.3}, {"branch": 3, "at": "q = (0, 1/3, 1/5)", "equivalent_wavevectors": 6, "frequency_cm-1": 61, "speed_km_per_s": 4.5, "lifetime_ps": 18, "percent_of_heat": 3.1}, {"branch": 1, "at": "q = (0, 1/3, 1/5)", "equivalent_wavevectors": 6, "frequency_cm-1": 32, "speed_km_per_s": 2.8, "lifetime_ps": 45, "percent_of_heat": 3.1}], "heat_capacity_weighted_anharmonic_linewidth_percent_of_frequency": 1.3, "cubic_forces_at_classical_thermal_displacements_percent_of_harmonic": 16, "four_phonon_percent_of_heat_carrying_phonons_scattering": 11, "tunnelling_percent_of_conductivity": 7}, "structure": {"cell": {"a": 13.945, "c": 9.292}, "sites": [["Li", "18f", 0.0216, 0.2105, 0.2453], ["Ga", "18f", 0.0168, 0.2125, 0.9184], ["Ge", "18f", 0.0222, 0.2159, 0.5814], ["O", "18f", -0.0058, 0.6605, 0.7633], ["O", "18f", 0.0805, 0.2073, 0.743], ["O", "18f", 0.0966, 0.2203, 0.0744], ["O", "18f", 0.0948, 0.2071, 0.4297]], "relaxed_in": "r²SCAN", "starting_structure": "a measured one from the Crystallography Open Database"}, "ground_state": {"method": "r²SCAN", "program": "dft", "energy_above_hull_meV_per_atom": 32, "magnetic_order": "none"}, "notes_on_the_results": {"notes": ["The conductivity would be 12% higher without four-phonon scattering, and 1% lower in the relaxation-time approximation.", "Our own correction for the longest sound waves, which phono3py's mesh samples poorly, gives 18% of the conductivity.", "The grains' walls are taken to scatter every phonon. The conductivity in grains includes 0.49 W/(m K) of tunnelling, which was calculated again with the walls' scattering added to the modes' widths. The values by axis within one grain include tunnelling.", "Tunnelling isn't calculated again for the mean values without four-phonon scattering and with one isotope of each element, but is held at 0.49 W/(m K).", "By the fitted force constants, the lowest optical mode at Γ is 76 cm⁻¹, moving the atoms mostly perpendicular to c, with 41% of its kinetic energy on O (15% on O3 and 10% on O4), 31% on Ga and 27% on Ge; and the lowest mode of the waves that double the cell, at q = (0, 1/2, 1) ≡ (1/2, 1/2, 0), is 42 cm⁻¹, moving the atoms mostly perpendicular to c, with 34% of its kinetic energy on Ga, 33% on O (11% on O3) and 30% on Ge. A mode can be low because its atoms are heavy, so these shares needn't show which atom is held most loosely.", "A separate calculation of its harmonic spectrum, by frozen waves, found no imaginary mode at its own wavevectors.", "The remaining notes are on the crystal's structure and ground state.", "The crystal lies 32 meV per atom above another structure of this formula, one built by analogy with a form of LiGaSiO₄, in space group R3."]}, "run_times": {"this_property": ["Drawing of randomly displaced supercells: 4 s on 4 vCPUs (AMD EPYC).", "r²SCAN single point, 52 runs: from 5 s (126 atoms, 2 k-points) to 73 s (210 atoms, 4 k-points) on 16 vCPUs, summing to 26 min.", "r²SCAN DFPT permittivity and Born charges with their ground state (42 atoms, 3×3×3 k-mesh, further k-points of its own for the field's response): 41 s on 16 vCPUs (Intel Xeon).", "phono3py and FourPhonon, phonon Boltzmann transport with three-phonon scattering and randomly sampled four-phonon processes, after a fit of force constants to given forces (42 atoms, 135 three-phonon q-points): 12 min on 16 vCPUs (AMD EPYC).", "Together these used 10 vCPU-hours."]}}